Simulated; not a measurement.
{"stack_from_the_bottom_up": "Mo(110) | 4 atomic planes of Ti(0001) | W(110)", "subject": "The electrical resistance and the adhesion of a thin crystalline layer between two conductors, as at the floor of a via in a chip's wiring.", "series": ["Mo(110) | 4 atomic planes of Ti(0001) | another conductor (what changes is that conductor, and with it the match of the lattices)", "W(110) | 4 atomic planes of Ti(0001) | another conductor (what changes is that conductor, and with it the match of the lattices)", "Liners between Mo(110) and W(110) (what changes is the liner, which is one sheet, a film of about 1 nm, or a few such films)"], "method": {"structure": "Plane-wave PAW r²SCAN in our DFT code, at 0 K, with a smooth cutoff centred on 450 eV and no spin–orbit coupling. The slab has 206 atoms and 105 Å², with vacuum beyond it and a dipole correction. Its crystals share one plane lattice, at which each bulk was relaxed along the normal. Each lead's outer planes keep that bulk's spacing, and the upper ones move as one block. The rest was relaxed with 8 k-points in the plane and 0.2 eV of Gaussian smearing, without spin.", "search": "The learned potentials PET-MAD-XS and PET-MAD proposed forms, in 360 relaxations and short anneals. Those varied each crystal's translation and twin, and the number of each lead's atoms at its face (by whole formula units), which come from or go to its bulk. 2 of 2 independent searches ended within 0.01 J/m² of PET-MAD's lowest. r²SCAN relaxed 3 forms, and the lowest that kept both leads' crystals whole is given. The faces, their terminations and orientation, and the repeat were chosen, and not searched. The interfaces were kept sharp, so mixing and reaction weren't tried.", "resistance": "Landauer transmission at zero bias between two semi-infinite perfect crystals, from plane-wave PAW DFT in our DFT code, in r²SCAN, PBEsol, LAK (the meta-GGA of Lebeda, Aschebrock and Kümmel) and PBEsol+SOC (with spin–orbit coupling), all on one structure. The junction's potential comes from a slab of 356 atoms, with about 15 Å or more of each crystal, k-points that span 38 Å or more, a Gaussian smearing of 0.1 eV and no search for lower electronic states. Each crystal's potential comes from a bulk run of its own. The plane waves fade out smoothly around 450 eV in r²SCAN, 330 eV in PBEsol, 570 eV in LAK and 330 eV in PBEsol+SOC. The conductance per area, G, is averaged over the electrons' energies at 300 K, with the atoms at rest, and is summed over 50 inequivalent k-points in r²SCAN, on a fixed mesh of 12×8. With G₁ and G₂ the perfect crystals' ballistic conductances, the specific resistance is 1/G − (1/G₁ + 1/G₂)/2, a formula that takes the arriving electrons' directions to be randomised. 1 fΩ m² is 10⁻¹⁵ Ω m².", "adhesion": "The work of adhesion parts two materials. A bare lead is left with a perfect, pure face, for which any atoms come from or go to its bulk, and a film stays on its other side. Each half keeps the stack's plane lattice, and was shaken and relaxed by r²SCAN, with no search for reconstructions. The energies are single points with 18 k-points and 0.15 eV of smearing, extrapolated to none, each with a search for lower electronic states, which tries other magnetic orders in r²SCAN only. PBEsol and RPBE use r²SCAN's structures, scaled evenly to their own mean volume of the two leads."}, "checks_and_errors": {"resistance": "This method missed its lab check. On sharp joins of 27 pairs of elemental metals, the main method differed from the resistances measured in cold, mostly sputtered multilayers by a factor of 1.8 on average, with 16 too high, and several off by over threefold. A magnet counted by a quarter of the sum of its two spins' resistances. Without the 4 pairs that mix most in those samples the mean factor was 1.6. Where two pairs' measurements differ by over 75%, it ordered them rightly 83% of the time. Through a layer of h-BN it was many orders of magnitude under the one measurement, whose transferred sheet may not have been in clean contact. We found no usable measurement for a conducting liner, a residue or a compound's join. As a second code, SIESTA with TBtrans repeated 88 of our smaller junctions in PBEsol, on the same structures and by the same formula. Of those, 53 had a liner or residue, and 81 were drawn at random. It gave no result on 2 more. It hadn't finished 2 more. Our DFT code's whole resistance differed from SIESTA's by a median 1.9%, and by at most 17%.", "adhesion": "Works of adhesion missed our lab check, on 12 similar pairs, nearly all with Cu. Clean cells at 0 K differed from the measurements, most of which were made hot, by 99% of their size on average (10 too high).", "our_tests_of_these_stacks": "In 12 stacks, longer leads with refined k-points moved the resistance by under 4%, but by 9% through graphene. In eight, denser k-points moved the work by under 1%. Relaxing 4 Å more of each lead moved the work by up to 3%, and the resistance by up to 4% in six joins and by 5, 9 and 21% through three crystalline films. In 11 such stacks drawn at random, a search of twice the effort from another seed found a form over 0.01 J/m² lower once, by 0.08 J/m². The match matters more: Mo(001) | TiN(001) | Mo(001) had about three times the resistance and twice the adhesion with Mo[100] along TiN[110], atom for atom, as with their cube axes aligned, at 8:9 cells.", "limits": "The film has no vacancies or grain boundaries, and its atoms are at rest, so it lacks a real film's own resistivity, and its resistance needn't rise with its thickness. A real liner is often amorphous, off its formula or oxidised. A small repeat has no widely spaced misfit dislocations, and fixes the crystals' orientation and strain."}, "layers_in_r²SCAN": {"lower Mo": {"crystal": "bcc", "surface_cells": 15, "principal_strains_in_the_plane_percent": [0.1, -0.2], "strain_along_the_normal_percent": 0.1}, "Ti": {"crystal": "hcp", "surface_cells": 14, "principal_strains_in_the_plane_percent": [1.2, -0.5], "height_from_its_lowest_atom_to_its_highest_A": 7.01, "mean_and_largest_distance_of_an_atom_from_its_crystal's_site_A": [0.16, 0.36], "least_angle_between_its_closest_rows_and_those_of_the_crystal_below_deg": 0}, "upper W": {"crystal": "bcc", "surface_cells": 15, "principal_strains_in_the_plane_percent": [-0.5, -0.8], "strain_along_the_normal_percent": 0.5, "least_angle_between_its_closest_rows_and_those_of_the_crystal_below_deg": 0}, "atoms_added_to_the_lower_and_the_upper_lead's_perfect_face": [0, 0]}, "resistance": {"by_method": {"r²SCAN": {"specific_resistance_fOhm_m2": 3.47, "conductance_per_fOhm_m2": 0.2215, "perfect_crystal's_ballistic_conductance_per_fOhm_m2": {"lower Mo": 1.15, "upper W": 0.816}, "percent_of_channels_reflected": {"lower Mo": 80.7, "upper W": 72.9}, "percent_that_must_reflect_for_want_of_a_channel_at_the_same_wavevector_of_this_cell": {"lower Mo": 29.0, "upper W": 0.0}, "change_in_the_resistance_on_every_other_k_point_percent": -0.8}, "PBEsol": {"specific_resistance_fOhm_m2": 2.87, "conductance_per_fOhm_m2": 0.2602, "perfect_crystal's_ballistic_conductance_per_fOhm_m2": {"lower Mo": 1.19, "upper W": 0.895}, "percent_of_channels_reflected": {"lower Mo": 78.2, "upper W": 70.9}, "percent_that_must_reflect_for_want_of_a_channel_at_the_same_wavevector_of_this_cell": {"lower Mo": 26.0, "upper W": 1.0}, "change_in_the_resistance_on_every_other_k_point_percent": 1.6}, "LAK": {"specific_resistance_fOhm_m2": 4.26, "conductance_per_fOhm_m2": 0.1849, "perfect_crystal's_ballistic_conductance_per_fOhm_m2": {"lower Mo": 1.1, "upper W": 0.716}, "percent_of_channels_reflected": {"lower Mo": 83.2, "upper W": 74.2}, "percent_that_must_reflect_for_want_of_a_channel_at_the_same_wavevector_of_this_cell": {"lower Mo": 35.0, "upper W": 0.0}, "change_in_the_resistance_on_every_other_k_point_percent": -4.8}, "PBEsol+SOC": {"specific_resistance_fOhm_m2": 3.17, "conductance_per_fOhm_m2": 0.2349, "perfect_crystal's_ballistic_conductance_per_fOhm_m2": {"lower Mo": 1.18, "upper W": 0.751}, "percent_of_channels_reflected": {"lower Mo": 80.0, "upper W": 68.7}, "percent_that_must_reflect_for_want_of_a_channel_at_the_same_wavevector_of_this_cell": {"lower Mo": 36.0, "upper W": 0.0}, "change_in_the_resistance_on_every_other_k_point_percent": 1.1}}, "range_across_methods_as_percent_of_their_mean": 40.4, "what_it_adds_to_a_via_of_10_by_10_nm_in_r²SCAN_ohm": 34.7}, "adhesion": {"lower Mo | Ti": {"work_of_adhesion_J_m2": {"r²SCAN": 4.77, "PBEsol": 5.12, "RPBE": 4.25}, "work_functions_of_the_parted_faces_in_r²SCAN_eV": {"lower half": 4.55, "upper half": 4.01}}, "Ti | upper W": {"work_of_adhesion_J_m2": {"r²SCAN": 5.09, "PBEsol": 5.39, "RPBE": 4.54}, "work_functions_of_the_parted_faces_in_r²SCAN_eV": {"lower half": 4.01, "upper half": 4.86}}}, "with_copper_for_comparison": {"Cu(111) | 4 atomic planes of Ti(0001) | Cu(111)": {"specific_resistance_fOhm_m2": {"r²SCAN": 4.98, "PBEsol": 4.11, "LAK": 5.56}, "work_of_adhesion_J_m2": {"r²SCAN": 3.36, "PBEsol": 3.64, "RPBE": 2.73}}}, "bonds_and_charges_in_r²SCAN": {"lower Mo | Ti": {"spacing_of_the_two_first_layers_A": 2.28, "their_ranges_of_heights_A": [0.07, 0.09], "pairs_of_the_two_materials": {"Mo-Ti": {"shortest_A": 2.65, "within_3.48_A": {"per_nm2": 48.5, "mean_A": 2.95}}}, "atoms_at_the_interface": {"lower Mo": {"Mo": {"atoms": 15}}, "Ti": {"Ti": {"atoms": 14}}}}, "Ti | upper W": {"spacing_of_the_two_first_layers_A": 2.3, "their_ranges_of_heights_A": [0.13, 0.06], "pairs_of_the_two_materials": {"Ti-W": {"shortest_A": 2.68, "within_3.48_A": {"per_nm2": 47.5, "mean_A": 2.95}}}, "atoms_at_the_interface": {"Ti": {"Ti": {"atoms": 14}}, "upper W": {"W": {"atoms": 15}}}}, "the leads' deeper relaxed planes": {"lower Mo": {"Mo": {"atoms": 30}}, "upper W": {"W": {"atoms": 30}}}}, "notes": ["r²SCAN found moments of up to 1.4 μB in the upper half of cut 1 and 1.4 μB in the lower half of cut 2, counting the slab's far faces.", "PBEsol found moments of up to 0.3 μB in the upper half of cut 1 and 0.3 μB in the lower half of cut 2, counting the slab's far faces.", "RPBE found moments of up to 1.0 μB in the upper half of cut 1 and 1.0 μB in the lower half of cut 2, counting the slab's far faces."], "structure": {"about": "The relaxed slab. Its first 30 atoms and its next 30 are perfect crystal, which the lower and the upper lead continue.", "cell_A": [[7.726, 0.0, 0.0], [0.0, 13.6116, 0.0], [0.0, 0.0, 43.0]], "atoms_A": [["Mo", 5.151, 9.982, 8.729], ["Mo", 0.0, 10.889, 8.729], ["Mo", 2.575, 11.797, 8.729], ["Mo", 5.151, 12.704, 8.729], ["Mo", 0.0, 0.0, 8.729], ["Mo", 2.575, 0.907, 8.729], ["Mo", 5.151, 1.815, 8.729], ["Mo", 0.0, 2.722, 8.729], ["Mo", 2.575, 3.63, 8.729], ["Mo", 5.151, 4.537, 8.729], ["Mo", 0.0, 5.445, 8.729], ["Mo", 2.575, 6.352, 8.729], ["Mo", 5.151, 7.26, 8.729], ["Mo", 0.0, 8.167, 8.729], ["Mo", 2.575, 9.074, 8.729], ["Mo", 6.438, 9.074, 6.5], ["Mo", 1.288, 9.982, 6.5], ["Mo", 3.863, 10.889, 6.5], ["Mo", 6.438, 11.797, 6.5], ["Mo", 1.288, 12.704, 6.5], ["Mo", 3.863, 0.0, 6.5], ["Mo", 6.438, 0.907, 6.5], ["Mo", 1.288, 1.815, 6.5], ["Mo", 3.863, 2.722, 6.5], ["Mo", 6.438, 3.63, 6.5], ["Mo", 1.288, 4.537, 6.5], ["Mo", 3.863, 5.445, 6.5], ["Mo", 6.438, 6.352, 6.5], ["Mo", 1.288, 7.26, 6.5], ["Mo", 3.863, 8.167, 6.5], ["W", 6.354, 9.46, 33.665], ["W", 3.779, 8.552, 33.665], ["W", 1.204, 7.645, 33.665], ["W", 6.354, 6.737, 33.665], ["W", 3.779, 5.83, 33.665], ["W", 1.204, 4.923, 33.665], ["W", 6.354, 4.015, 33.665], ["W", 3.779, 3.108, 33.665], ["W", 1.204, 2.2, 33.665], ["W", 6.354, 1.293, 33.665], ["W", 3.779, 0.385, 33.665], ["W", 1.204, 13.089, 33.665], ["W", 6.354, 12.182, 33.665], ["W", 3.779, 11.275, 33.665], ["W", 1.204, 10.367, 33.665], ["W", 7.642, 8.552, 35.917], ["W", 5.067, 7.645, 35.917], ["W", 2.491, 6.737, 35.917], ["W", 7.642, 5.83, 35.917], ["W", 5.067, 4.923, 35.917], ["W", 2.491, 4.015, 35.917], ["W", 7.642, 3.108, 35.917], ["W", 5.067, 2.2, 35.917], ["W", 2.491, 1.293, 35.917], ["W", 7.642, 0.385, 35.917], ["W", 5.067, 13.089, 35.917], ["W", 2.491, 12.182, 35.917], ["W", 7.642, 11.275, 35.917], ["W", 5.067, 10.367, 35.917], ["W", 2.491, 9.46, 35.917], ["Mo", 1.25, 12.699, 15.395], ["Mo", 3.792, 0.006, 15.369], ["Mo", 6.34, 0.916, 15.366], ["Mo", 1.179, 1.812, 15.396], ["Mo", 3.77, 2.72, 15.415], ["Mo", 6.375, 3.633, 15.425], ["Mo", 1.258, 4.545, 15.429], ["Mo", 3.868, 5.458, 15.427], ["Mo", 6.477, 6.368, 15.419], ["Mo", 1.353, 7.277, 15.409], ["Mo", 3.943, 8.18, 15.392], ["Mo", 6.51, 9.072, 15.361], ["Mo", 1.334, 9.975, 15.361], ["Mo", 3.88, 10.884, 15.386], ["Mo", 6.429, 11.789, 15.401], ["Mo", 2.568, 11.798, 13.143], ["Mo", 5.128, 12.697, 13.15], ["Mo", 7.695, -0.009, 13.168], ["Mo", 2.543, 0.9, 13.186], ["Mo", 5.125, 1.812, 13.196], ["Mo", 7.705, 2.722, 13.207], ["Mo", 2.558, 3.63, 13.216], ["Mo", 5.14, 4.539, 13.218], ["Mo", -0.003, 5.447, 13.216], ["Mo", 2.578, 6.355, 13.211], ["Mo", 5.156, 7.262, 13.2], ["Mo", 0.01, 8.171, 13.187], ["Mo", 2.591, 9.084, 13.179], ["Mo", 5.166, 9.995, 13.166], ["Mo", 0.008, 10.899, 13.149], ["Mo", 3.856, 10.885, 10.95], ["Mo", 6.433, 11.798, 10.951], ["Mo", 1.285, 12.711, 10.951], ["Mo", 3.86, 0.01, 10.954], ["Mo", 6.433, 0.916, 10.959], ["Mo", 1.278, 1.822, 10.965], ["Mo", 3.851, 2.727, 10.968], ["Mo", 6.429, 3.633, 10.97], ["Mo", 1.282, 4.538, 10.971], ["Mo", 3.86, 5.443, 10.971], ["Mo", 6.439, 6.348, 10.968], ["Mo", 1.291, 7.255, 10.966], ["Mo", 3.865, 8.162, 10.962], ["Mo", 6.437, 9.068, 10.956], ["Mo", 1.283, 9.975, 10.951], ["Ti", 1.065, 11.279, 17.735], ["Ti", 4.001, 12.325, 17.732], ["Ti", 6.923, 13.343, 17.675], ["Ti", 2.018, 0.708, 17.652], ["Ti", 4.757, 1.667, 17.651], ["Ti", 7.458, 2.629, 17.663], ["Ti", 2.418, 3.582, 17.665], ["Ti", 5.085, 4.53, 17.665], ["Ti", 0.016, 5.483, 17.667], ["Ti", 2.681, 6.436, 17.667], ["Ti", 5.359, 7.382, 17.662], ["Ti", 0.33, 8.331, 17.65], ["Ti", 3.065, 9.29, 17.65], ["Ti", 5.876, 10.261, 17.673], ["Ti", 0.07, 9.938, 19.976], ["Ti", 2.93, 10.951, 19.966], ["Ti", 5.756, 11.966, 19.949], ["Ti", 0.798, 12.963, 19.962], ["Ti", 3.539, 0.309, 19.983], ["Ti", 6.268, 1.248, 19.979], ["Ti", 1.265, 2.2, 19.973], ["Ti", 3.981, 3.157, 19.979], ["Ti", 6.685, 4.123, 19.99], ["Ti", 1.671, 5.082, 19.984], ["Ti", 4.4, 6.045, 19.976], ["Ti", 7.144, 7.028, 19.972], ["Ti", 2.169, 8.007, 19.966], ["Ti", 4.96, 8.966, 19.966], ["Ti", 1.245, 11.355, 22.316], ["Ti", 4.062, 12.311, 22.322], ["Ti", 6.829, 13.279, 22.32], ["Ti", 1.846, 0.652, 22.312], ["Ti", 4.583, 1.626, 22.308], ["Ti", 7.301, 2.586, 22.299], ["Ti", 2.277, 3.549, 22.3], ["Ti", 4.98, 4.509, 22.309], ["Ti", 7.704, 5.468, 22.308], ["Ti", 2.702, 6.41, 22.297], ["Ti", 5.434, 7.341, 22.299], ["Ti", 0.451, 8.331, 22.331], ["Ti", 3.249, 9.339, 22.325], ["Ti", 6.114, 10.364, 22.31], ["Ti", 5.072, 8.984, 24.525], ["Ti", 0.33, 10.052, 24.605], ["Ti", 5.97, 11.995, 24.659], ["Ti", 0.951, 12.947, 24.643], ["Ti", 3.628, 0.281, 24.63], ["Ti", 6.291, 1.23, 24.627], ["Ti", 1.214, 2.184, 24.627], ["Ti", 3.862, 3.134, 24.628], ["Ti", 6.527, 4.084, 24.628], ["Ti", 1.487, 5.041, 24.638], ["Ti", 4.194, 6.0, 24.649], ["Ti", 6.959, 6.964, 24.636], ["Ti", 2.113, 7.95, 24.586], ["Ti", 3.206, 11.029, 24.645], ["W", 2.432, 12.185, 26.946], ["W", 7.599, 11.287, 26.962], ["W", 5.054, 10.372, 26.929], ["W", 2.492, 9.462, 26.91], ["W", 7.654, 8.553, 26.909], ["W", 5.095, 7.638, 26.924], ["W", 2.546, 6.72, 26.949], ["W", 7.715, 5.818, 26.938], ["W", 5.138, 4.917, 26.921], ["W", 2.545, 4.007, 26.912], ["W", 7.673, 3.101, 26.906], ["W", 5.072, 2.194, 26.905], ["W", 2.473, 1.286, 26.909], ["W", 7.601, 0.382, 26.918], ["W", 5.009, 13.086, 26.928], ["W", 3.766, 11.268, 29.173], ["W", 1.194, 10.359, 29.184], ["W", 6.352, 9.456, 29.188], ["W", 3.789, 8.555, 29.186], ["W", 1.221, 7.65, 29.18], ["W", 6.375, 6.743, 29.17], ["W", 3.797, 5.832, 29.165], ["W", 1.218, 4.922, 29.162], ["W", 6.367, 4.014, 29.156], ["W", 3.788, 3.106, 29.154], ["W", 1.207, 2.2, 29.155], ["W", 6.353, 1.294, 29.157], ["W", 3.774, 0.386, 29.16], ["W", 1.198, 13.091, 29.168], ["W", 6.343, 12.18, 29.172], ["W", 5.07, 10.37, 31.415], ["W", 2.495, 9.46, 31.415], ["W", 7.643, 8.549, 31.415], ["W", 5.068, 7.64, 31.414], ["W", 2.495, 6.733, 31.413], ["W", 7.648, 5.827, 31.409], ["W", 5.075, 4.92, 31.408], ["W", 2.499, 4.013, 31.407], ["W", 7.647, 3.107, 31.407], ["W", 5.069, 2.201, 31.406], ["W", 2.492, 1.295, 31.408], ["W", 7.64, 0.388, 31.409], ["W", 5.063, 13.092, 31.41], ["W", 2.489, 12.184, 31.411], ["W", 7.643, 11.277, 31.414]]}, "run_times": ["r²SCAN relaxation of a bulk crystal, in our DFT code, 3 runs (1 to 2 atoms): 4 to 5 s each on 8 vCPUs (AMD EPYC).", "r²SCAN relaxation of the bulk crystals on their common plane lattice, in our DFT code (1 atoms): 68 s on 16 vCPUs (AMD EPYC 9755).", "search for the stack's forms with the learned potentials PET-MAD-XS and PET-MAD, 2 runs (206 atoms): 1,223 to 1,234 s each on 16 vCPUs (AMD EPYC).", "r²SCAN relaxation of the stack, in our DFT code, 2 runs (206 atoms): 1,458 to 2,810 s each on 32 vCPUs (AMD EPYC, AMD EPYC 9755).", "r²SCAN relaxation of the stack, in our DFT code (206 atoms): 57 s on one H100.", "r²SCAN single point, in our DFT code, 3 runs (75 to 206 atoms): 48 to 174 s each on one H100.", "r²SCAN relaxation of one of the parted halves, in our DFT code, 2 runs (75 atoms): 220 to 231 s each on 16 vCPUs (Intel Xeon).", "r²SCAN single point, in our DFT code, in which at least one calculation stopped for want of memory: 793 s on 16 vCPUs (AMD EPYC).", "PBEsol relaxation of a bulk crystal, in our DFT code, 2 runs (1 atoms): 4 to 6 s each on 8 vCPUs (AMD EPYC).", "PBEsol single point, in our DFT code, 2 runs (75 atoms): 1,295 to 2,037 s each on 16 vCPUs (Intel Xeon).", "RPBE relaxation of a bulk crystal, in our DFT code, 2 runs (1 atoms): 5 to 6 s each on 8 vCPUs (AMD EPYC).", "RPBE single point, in our DFT code, 2 runs (75 atoms): 1,530 to 2,411 s each on 16 vCPUs (Intel Xeon).", "r²SCAN relaxation of one of the parted halves, in our DFT code, 3 runs (131 atoms): 451 to 1,645 s each on 32 vCPUs (AMD EPYC 9755, Intel Xeon).", "r²SCAN single point, in our DFT code, 3 runs (131 atoms): 7,368 to 16,503 s each on 32 vCPUs (Intel Xeon).", "PBEsol single point, in our DFT code, 3 runs (131 to 206 atoms): 50 to 83 s each on one H100.", "RPBE single point, in our DFT code, 3 runs (131 to 206 atoms): 37 to 73 s each on one H100.", "r²SCAN relaxation of one of the parted halves, in our DFT code (131 atoms): 59 s on one H100.", "r²SCAN single point, in our DFT code (75 atoms): 1,276 s on 16 vCPUs (AMD EPYC).", "r²SCAN transmission in our DFT code (356 atoms): 225 s on one H100.", "PBEsol transmission in our DFT code (356 atoms): 245 s on one H100.", "LAK transmission in our DFT code (356 atoms): 309 s on one H100.", "PBEsol+SOC transmission in our DFT code (356 atoms): 1,334 s on one H100."]}